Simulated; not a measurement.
{"film": "amorphous In–Zn oxide (In:Zn = 1:2)", "defect": "an oxygen vacancy", "method": "Plane-wave PAW DFT in VASP 6.6.1, with the potentials In_d, Ga_d_GW, Zn, O and H, at 450 eV, in a periodic amorphous cell of about 72 metal atoms, made self-consistent at the one k-point (¼, ¼, ¼). Each run begins with a rough one in PBEsol, which in a charged cell gives a BRMIX warning, as it starts from neutral atoms. Every run is a single point at a structure that r²SCAN relaxed in our DFT code, in a cell that a learned potential had quenched. A defect's structure is a minimum from a search about one site. It needn't be the lowest there, nor its charge the stable one. The cell has one defect for about 100 O, and a uniform background cancels any charge. Its O are matched to the perfect film's by the least movement, which also names any vacant site, and a distance from the defect is from the nearest of that site and its H. r²SCAN and LAK are meta-GGAs, and HSE06 is a screened hybrid. A quadrupole coupling, as NMR sees it, is C_Q = eQV_zz/h, where V_zz is the largest principal value in size of the electric field gradient at the nucleus, with the atoms at rest and no spin. η is that tensor's asymmetry, from 0 to 1, and near 1 the sign of C_Q means little. Q is 2.85783 for ²H, −25.58 for ¹⁷O, 772 for ¹¹⁵In, 107 for ⁷¹Ga and 122 for ⁶⁷Zn, in mb (Pyykkö, Mol. Phys. 116, 1328, 2018), the last good to 8%. The cores are frozen, so their polarisation is left out. The atoms described are any H, any hydroxyl's O, the nearest metal to any H on metal and, where electrons are trapped, the nearby metal or pair of metals whose spheres gain most s electrons in r²SCAN. Beside an H, those must also match the metals that hold the electrons in our DFT code. If that leaves no O or no metal, the most changed one is added, which is that within 4 Å whose 1s level the defect moves most, up or down. In, Ga and Zn count as bonded to O within 2.65, 2.35 and 2.5 Å, and to H within 2.45, 2.2 and 2.25, and H to O within 1.3.", "film's_making": "The film is modelled by 7 cubic, periodic and stoichiometric cells of 156 atoms, with no surface and no hydrogen of their own. A learned potential cooled each from a melt, at 10 K/ps from 1,900 to 700 K, at no pressure. 1 more of this film's cells was dropped for beginning to crystallise. r²SCAN relaxed the cells to zero pressure, though a cube keeps a shear stress of about 1 GPa, and aged them: it put a vacancy (neutral, and +2) or a proton at each O, or a hydride beside each metal atom, relaxed, undid that and relaxed again, and kept any form that was over 0.04 eV lower with no O–O or metal–metal bond. A wider search can still find lower ones. A sputtered or ALD film isn't made so, and its structure may differ.", "known_errors": "Against PySCF's r²SCAN with all electrons in 11 small molecules, the gradients at In, Ga and Zn were on average 10 to 12% too small with the usual potentials, and 2 to 4% with semicore ones, which free the next s and p shells. With either they were about 4% too small at O, and 3% too large at H. In four cells of amorphous InGaZnO₄, semicore potentials raised In's by 10%, Ga's by 9% and Zn's by 4%. No value here is corrected for that. In five defects' cells with the usual potentials, a cutoff of 600 eV or four k-points moved an element's in r²SCAN by under 1% on average. No larger cell was tried, and no second code has repeated a film.", "lab_check": "Against seven measured couplings of Zn, Ga and O in crystalline oxides and hydroxides, r²SCAN's median miss was 20%, which misses our bar of 15%, LAK's 20% and HSE06's 18%. r²SCAN's were 20 to 26% too small at three Ga, 43% at the one Zn, and up to 17% too large at three O. With semicore potentials, which we tried afterwards, its median miss was 18%. We found none at In or H, or in a film.", "series": "Quadrupole couplings: oxygen vacancies in amorphous In–Zn oxide (In:Zn = 1:2)", "cell": {"name": "cell 4, site 102", "atoms_with_no_defect": "In24 Zn48 O84", "side_Å": 12.48, "film's_density_g/cm³": 6.17}, "charge": "+2", "metals_about_the_vacant_site_in_the_perfect_film": "Zn5", "atoms_within_4_Å_of_the_defect_or_described_below,_by_their_numbers_in_this_cell,_xyz_in_Å": "the vacant site: 0.00 0.00 0.00; O 87: -1.70 1.04 0.08; Zn 58: -0.93 0.10 1.80; O 152: 1.03 -0.15 1.77; Zn 26: 2.05 0.49 0.26; Zn 31: -0.21 1.74 -1.24; O 132: 1.39 0.70 -1.60; Zn 40: 0.89 -1.99 1.14; Zn 53: -2.34 -0.46 -0.85; O 134: -1.17 -0.79 -2.40; O 124: -1.36 -1.75 2.24; O 128: 0.25 3.14 0.12; In 5: 0.82 -0.94 -3.03; O 79: -1.10 1.76 2.76; O 136: 2.42 -2.52 0.11; O 147: -0.05 -3.51 0.22; O 109: -2.69 -2.29 -0.54; In 16: -1.66 3.02 1.14; O 106: -1.54 2.11 -2.67; O 148: 2.92 1.76 1.59; O 100: 3.93 0.03 -0.37", "about_this_form": ["A wider search in r²SCAN has since found a lower form at this site and charge.", "The film doesn't go back once this defect is undone, so its changes include a lasting rearrangement."], "nuclei": [{"nucleus": "¹⁷O of atom 106", "is": "the most changed O within 4 Å", "neighbours_(and_how_many_O_each_metal_has)": "Zn at 1.96 Å (4 O), Zn at 1.98 Å (4 O), In at 2.14 Å (5 O), In at 2.46 Å (5 O)", "from_the_defect_Å": 3.73, "in_the_perfect_film": "Zn at 1.92 Å (4 O), Zn at 1.93 Å (4 O), In at 2.08 Å (6 O)", "moved_from_there_Å": 0.55, "in_the_perfect_film_in_r²SCAN": {"C_Q_MHz": 4.57, "η": 0.34}, "C_Q_MHz": {"r²SCAN": -1.29, "LAK": -1.28, "HSE06": -1.35}, "η": {"r²SCAN": 0.7, "LAK": 0.73, "HSE06": 0.67}}, {"nucleus": "⁶⁷Zn of atom 40", "is": "the most changed metal within 4 Å", "neighbours": "O at 1.92, 1.94, 2.01 and 2.11 Å; nearest metal Zn at 2.67 Å", "from_the_defect_Å": 2.46, "in_the_perfect_film": "O at 1.91, 1.91 and 1.93 Å; nearest metal Zn at 2.77 Å", "moved_from_there_Å": 1.04, "in_the_perfect_film_in_r²SCAN": {"C_Q_MHz": 46.3, "η": 0.34}, "C_Q_MHz": {"r²SCAN": 21.9, "LAK": 22.4, "HSE06": 22.3}, "η": {"r²SCAN": 0.81, "LAK": 0.8, "HSE06": 0.86}}], "other_atoms_within_4_Å": {"columns": "the atom (and its neighbours), its distance from the defect in Å, C_Q in MHz in the perfect film in r²SCAN, the same here in r²SCAN, LAK and HSE06, and η here in r²SCAN", "rows": ["O 87 (InZn3, was In2Zn2) 2.00 -1.97 -2.29 -2.16 -2.38 0.95", "Zn 58 (4 O) 2.03 25.8 -20.2 -20.7 -21.2 0.82", "O 152 (InZn3) 2.05 -2.21 -2.97 -2.87 -3.09 0.58", "Zn 26 (4 O) 2.13 25.5 29.0 29.5 29.3 0.50", "Zn 31 (4 O) 2.15 27.1 22.6 23.2 23.0 0.38", "O 132 (In2Zn2) 2.23 2.84 2.52 2.27 2.69 0.44", "Zn 53 (4 O) 2.53 22.0 30.1 30.6 -31.2 0.96", "O 134 (In3Zn) 2.78 2.05 2.28 2.23 2.34 0.93", "O 124 (Zn4) 3.15 2.37 2.65 2.54 2.72 0.86", "O 128 (InZn3) 3.16 2.65 2.33 2.21 2.45 0.85", "In 5 (5 O) 3.28 -132 -175 -173 -179 0.28", "O 79 (In2Zn2) 3.46 -2.21 -1.98 -1.91 -2.02 0.95", "O 136 (InZn3) 3.50 -1.19 1.82 1.67 2.00 0.64", "O 147 (InZn3) 3.52 1.24 2.39 2.18 2.51 0.62", "O 109 (In2Zn2) 3.57 -3.27 3.59 3.40 3.74 0.40", "In 16 (6 O, was 5 O) 3.63 -122 -104 -103 -108 0.87", "O 148 (In2Zn2) 3.77 -1.67 -2.65 -2.50 -2.90 0.86", "O 100 (In2Zn2) 3.95 0.99 1.03 0.89 1.15 0.64"]}, "run_times": ["r²SCAN ground state, with core levels and field gradients, in VASP, 2 runs (155 to 156 atoms): 545 to 675 s each on 16 vCPUs (AMD EPYC).", "LAK ground state, with core levels and field gradients, in VASP (155 atoms): 647 s on 16 vCPUs (AMD EPYC).", "HSE06 ground state, with core levels and field gradients, in VASP (155 atoms): 2,204 s on 16 vCPUs (AMD EPYC)."]}